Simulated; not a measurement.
{"formula": "C11H10Cl4N2Pd", "space_group": "P-1", "property": "spin–orbit splittings at the band edges", "method": {"name": "r²SCAN with spin–orbit coupling", "program": "dft", "known_error": "In our tests on 11 semiconductors with no atom heavier than tellurium, r²SCAN's split-off energies were typically 5% under the measured ones (in Carrier and Wei, arXiv:cond-mat/0403409), while its gaps are usually too narrow, and its spin splittings have had only one test against measurement (Sakano et al., arXiv:1205.3005)."}, "notes": ["The bands, and so the gap, were made self-consistent with spin–orbit coupling, with no atom moved.", "The crystal has an inversion, which with time reversal keeps every level twofold, so no band's spins are split.", "Coordinates of k are in the reciprocal axes of the conventional cell.", "The remaining notes are on the crystal's structure and ground state.", "In a crystal of molecules, the gap in r²SCAN+rVV10 was typically 35 to 45% narrower than by G₀W₀ in our tests."], "structure": {"cell": {"a": 8.671, "b": 9.041, "c": 9.848, "alpha": 72.27, "beta": 65.35, "gamma": 81.01}, "sites": [["N", "2i", 0.0188, 0.1419, 0.2176], ["N", "2i", 0.2107, 0.9796, 0.3609], ["H", "2i", 0.0296, 0.6683, 0.3768], ["H", "2i", 0.0528, 0.6422, 0.8903], ["H", "2i", 0.128, 0.2036, 0.7286], ["H", "2i", 0.2282, 0.5325, 0.4992], ["H", "2i", 0.2643, 0.7436, 0.9458], ["H", "2i", 0.3036, 0.032, 0.8619], ["H", "2i", 0.3952, 0.9802, 0.4404], ["H", "2i", 0.3999, 0.43, 0.9759], ["H", "2i", 0.4171, 0.6921, 0.5318], ["H", "2i", 0.4265, 0.5606, 0.2109], ["Pd", "2i", 0.1797, 0.212, 0.2845], ["C", "2i", 0.0008, 0.9856, 0.2626], ["C", "2i", 0.0738, 0.7652, 0.8566], ["C", "2i", 0.1144, 0.0791, 0.7658], ["C", "2i", 0.1089, 0.8953, 0.3409], ["C", "2i", 0.1116, 0.7342, 0.3926], ["C", "2i", 0.1914, 0.8236, 0.8867], ["C", "2i", 0.2124, 0.9827, 0.8402], ["C", "2i", 0.2231, 0.6583, 0.4613], ["C", "2i", 0.3178, 0.9063, 0.428], ["C", "2i", 0.3282, 0.7457, 0.4787], ["C", "2i", 0.4587, 0.3817, 0.8766], ["Cl", "2i", 0.1278, 0.4745, 0.1937], ["Cl", "2i", 0.3072, 0.4039, 0.7933], ["Cl", "2i", 0.3625, 0.2702, 0.3747], ["Cl", "2i", 0.4892, 0.8174, 0.0547]], "relaxed_in": "r²SCAN+rVV10", "starting_structure": "a measured one from the Crystallography Open Database"}, "values": {"r²SCAN_gap_without_the_coupling_eV": 2.56, "r²SCAN_gap_with_the_coupling_eV": 2.5, "valence_top_at": "zone-boundary point k = (0, 0.5, 0.5)", "conduction_bottom_at": "zone-boundary point k = (0, 0.5, 0)", "valence_spin_splitting_meV": 0, "valence_spin_splitting_coefficient_α_eV_Å": 0, "conduction_spin_splitting_meV": 0, "conduction_spin_splitting_coefficient_α_eV_Å": 0}, "ground_state": {"method": "r²SCAN+rVV10", "program": "dft", "energy_above_hull_meV_per_atom": 242, "magnetic_order": "none"}, "notes_on_the_results": {"notes": ["Without the coupling, neither edge is a threefold level that lies clear of the other bands, so no split-off energy is given.", "The remaining notes are on the crystal's structure and ground state.", "Its volume ends 7% smaller than in the measured structure from which it began. The calculation leaves out thermal and zero-point expansion."]}, "run_times": {"this_property": ["r²SCAN single point, 2 runs (56 atoms): 7 s (18 k-points) and 45 s (64 k-points) on 16 vCPUs.", "r²SCAN single point with band energies, 3 runs (56 atoms, 18 k-points): from 7 s (bands at 15 k-points) to 18 s (bands at 68 k-points) on 16 vCPUs (AMD EPYC), summing to 37 s.", "r²SCAN+SOC single point with band energies (56 atoms, 18 k-points, with a search for the band edges over many further k-points): 50 s on 16 vCPUs (Intel Xeon).", "Together these used 37 vCPU-minutes."]}}